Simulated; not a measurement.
{"formula": "Rb2ThTe3", "space_group": "C2/m", "property": "relaxed structure and formation energy", "method": {"name": "r²SCAN+rVV10", "program": "our DFT code"}, "notes": ["A learned potential took the relaxation's first steps, and DFT finished it. No distortion of lower symmetry was looked for, except any that an order of spins or orbitals brings, so the crystal may be unstable against one.", "The values with spin–orbit coupling rest on a further run, with no atom moved. All the others leave it out. In our tests on ThN and ThTe, the coupling raised the formation energy by 0.01 eV per atom in our DFT code, but by 0.06 and 0.03 in VASP.", "The hull is built from a list of measured and predicted phases of these elements, in the same method. Most of those were relaxed by a learned potential and then loosely by DFT, which in a few left the potential's cell as it was.", "In our tests the cohesive energies of Th to Cm missed by up to 1 eV per atom.", "A label such as Rb1 counts that element's sites, in the structure's order.", "The formation energy is relative to bcc Rb, fcc Th and trigonal Te.", "Our list of phases has no other structure of this formula, so none was compared.", "Thorium has no stable isotope, so this crystal is radioactive.", "The gap in r²SCAN+rVV10 is typically 20 to 30% too narrow, by our tests.", "With spin–orbit coupling a gap in r²SCAN+rVV10 is usually too narrow, so it needn't be nearer the real one than the gap without."], "structure": {"cell": {"a": 8.276, "b": 14.31, "c": 8.831, "beta": 108.3}, "sites": [["Rb", "2a", 0, 0, 0], ["Rb", "2d", 0, 0.5, 0.5], ["Rb", "4g", 0, 0.3477, 0], ["Th", "4h", 0, 0.1684, 0.5], ["Te", "4i", 0.1999, 0, 0.7072], ["Te", "8j", 0.2418, 0.1857, 0.2861]], "relaxed_in": "r²SCAN+rVV10", "before_relaxation": {"source": "a guess, made by putting other elements into another crystal's structure, and relaxing or resizing it with learned potentials", "space_group": "C2/m", "cell": {"a": 8.207, "b": 14.221, "c": 8.995, "beta": 108.09}, "sites": [["Rb", "2a", 0, 0, 0], ["Rb", "2d", 0, 0.5, 0.5], ["Rb", "4g", 0, 0.346, 0], ["Th", "4h", 0, 0.168, 0.5], ["Te", "4i", 0.2027, 0, 0.7087], ["Te", "8j", 0.2426, 0.1845, 0.2869]]}}, "values": {"formation_energy_eV_per_atom": -1.46, "energy_above_hull_meV_per_atom": 0, "cohesive_energy_eV_per_atom": 4.05, "band_gap_eV": 2.37, "gap_is_direct": false, "least_direct_gap_eV": 2.39, "density_g_per_cm3": 5.26, "volume_Å3_per_atom": 41.37, "magnetic_order": "none", "formation_energy_with_spin_orbit_eV_per_atom": -1.457, "band_gap_with_spin_orbit_eV": 2.14, "least_direct_gap_with_spin_orbit_eV": 2.25, "dimensions_of_bonding": 3, "is_polar": false, "nearest_neighbours_Å": {"Th–Te": 3.16, "Rb–Te": 3.48}, "neighbours": {"Rb1": "6 Te (2 at 3.48 and 4 at 3.78 Å) [RbTe₆ octahedron, angles 77 to 103°]", "Rb2": "6 Te (2 at 3.52 and 4 at 3.56 Å) [RbTe₆ octahedron, angles 83 to 97°]", "Rb3": "6 Te (2 at 3.55, 2 at 3.68 and 2 at 3.82 Å) [RbTe₆ octahedron, angles 76 to 107°]", "Th": "6 Te at 3.16 Å [ThTe₆ octahedron, angles 81 to 97°]", "Te1": "2 Th at 3.16 Å (99° apart) and 4 Rb (1 at 3.48, 1 at 3.52 and 2 at 3.68 Å)", "Te2": "2 Th at 3.16 Å (98° apart) and 4 Rb at 3.55 to 3.82 Å"}, "lowest_mixture_of_other_formulas": [{"formula": "Rb2Th2Te5", "space_group": "Cmce", "share_of_atoms": 0.75, "formation_energy_eV_per_atom": -1.452, "structure_is_from": "Alexandria"}, {"formula": "Rb2Te", "space_group": "Pnma", "share_of_atoms": 0.25, "formation_energy_eV_per_atom": -1.198, "structure_is_from": "the Materials Project"}], "energy_above_that_mixture_meV_per_atom": -72}, "repeats": [{"of": "relaxation and ground state", "report": ["VASP relaxed Rb₂ThTe₃ again in r²SCAN+rVV10, from our DFT code's structure but with its own starting spins, with VASP's own PAW files and energies of the elements. Our DFT code's values are in brackets.", "It has space group C2/m, with a = 8.288 Å (8.276 Å), b = 14.331 Å (14.310 Å), c = 8.847 Å (8.831 Å), β = 108.30° (108.30°), and no atom shifted by more than 0.003 Å within the cell.", "Formation energy: −1.463 eV per atom (−1.460).", "Volume: 41.57 Å³ per atom (41.37).", "Gap: 2.37 eV (2.37)."], "run_times": {"this_calculation": ["The learned potential PET-OMat, finite-difference Hessian to precondition DFT's relaxation, 2 runs (12 atoms): 7 to 10 s each on 4 vCPUs (AMD EPYC)."]}}], "notes_on_the_results": {"notes": ["Through its 6 Te, Th shares edges with 3 Th. That count leaves out Rb.", "The relaxed crystal is itself among the listed phases, one built by analogy with a form of Rb₂UTe₃.", "No moments survive from a start with parallel spins.", "The band gap is indirect, from Γ to the zone-boundary point k = (0, 1, 0). The least direct gap lies at the zone-boundary point k = (0, 1, 0). Here k is in the reciprocal axes of the conventional cell."], "on_the_method": {"known_error": "On compounds with a large volume per atom in our tests, it missed measured formation enthalpies by 0.06 eV per atom and volumes by 1.7% on average. Its competing phases and elements may have used any of our builds. Put on one zero, their energies agreed within 0.13 meV per atom in nine of ten, but about one magnetic run in fifty ended in another state."}}, "run_times": {"relaxation_and_ground_state": ["The learned potential PET-MAD, first guess at the structure, which DFT may not use (12 atoms): 11 s on 4 vCPUs (AMD EPYC).", "Our DFT code, r²SCAN+rVV10 single point, 2 runs (12 atoms): 17 s (16 k-points) and 27 s (3×3×3 k-mesh, spin-polarised) on 4 vCPUs (Intel Xeon).", "Our DFT code, r²SCAN+rVV10 relaxation, 2 runs (12 atoms): 6 s (84 k-points, 2 steps) and 25 s (3×3×3 k-mesh, 6 steps) on 16 vCPUs.", "Our DFT code, r²SCAN+rVV10 single point with band energies, 2 runs (12 atoms, 3×3×3 k-mesh): 7 s (bands at 47 k-points) and 17 s (bands at 76 k-points) on 16 vCPUs.", "Our DFT code, r²SCAN+rVV10 single point with band energies (12 atoms, 3×3×3 k-mesh, bands at 10 k-points): 28 s on 4 vCPUs (Intel Xeon).", "Our DFT code, r²SCAN+rVV10+SOC single point with band energies, 2 runs (12 atoms, 16 k-points): 10 s (with a search for the band edges over many further k-points) and 18 s (bands at 10 k-points) on 16 vCPUs.", "Together these used 28 vCPU-minutes."]}}